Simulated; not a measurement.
{"formula": "UCr5P3", "space_group": "P2_1/m", "property": "surface energy and work function", "of": {"face": "(1 0 -1)", "termination": "U, with 2 Cr at 0.24 Å beneath it as cut"}, "method": {"name": "r²SCAN on a slab", "program": "dft", "known_error": "In our r²SCAN tests on four faces of Fe and Ni, work functions were 0.25 to 1.0 eV too low, and Fe's mean surface energy matched measurement; other magnets' are untested."}, "notes": ["Its f electrons can settle in other orbitals than the crystal's, which isn't checked directly. In our tests that moved a metal's surface energy by about 0.1 J/m², and made an oxide's far too high.", "The surface stress is rough: in our test on one face of a metal, it went from 0.8 to 1.9 N/m with the mesh and the thickness.", "The moments are sizes, for each element's outermost atoms, however deep those lie. Each is within a sphere whose radius is about 0.4 of its atom's shortest bond, so a change in that bond at the face changes the value by that alone.", "The cut breaks 24.3 U–Cr (3.15 to 3.23 Å), 9.7 Cr–Cr (2.60 to 2.66 Å), 9.7 Cr–P (2.41 to 2.43 Å) and 9.7 U–P (2.88 Å) bonds per nm², for the two new faces together.", "The slab is bare and stoichiometric. A learned potential (PET-OMat) chose its cut and starting positions, from which r²SCAN relaxed it. A reconstruction may have been missed, and no other thickness was tried.", "The values leave out spin–orbit coupling.", "The remaining notes are on the crystal's structure and ground state.", "r²SCAN puts the magnetic metals Cr, Fe and Co too low in energy beside many of their compounds, so one that has been made can seem unstable, most of all where that element is among its competing phases.", "A partly filled 5f shell has several states in r²SCAN, and a calculation can end in one that is up to 0.1 eV per atom above the lowest, with another gap and another ranking of the magnetic orders. In our tests, r²SCAN's volumes for metals with moments on uranium ran from 4% too small to 7% too large.", "DFT can miss strong correlation in the 5f bands of uranium, so the real states at the Fermi level may be quite different.", "r²SCAN can give a metal moments that are too large, or that the real one lacks, and can choose the wrong order.", "r²SCAN's large moments on Cr made several metals' volumes over 5% too large in our tests."], "caution": "Some of these results are doubtful; see the notes after them.", "structure": {"cell": {"a": 7.212, "b": 3.736, "c": 9.706, "beta": 100.12}, "sites": [["U", "2e", 0.1922, 0.25, 0.2769], ["Cr", "2e", 0.0804, 0.25, 0.5894], ["Cr", "2e", 0.3821, 0.25, 0.008], ["Cr", "2e", 0.4603, 0.25, 0.5832], ["Cr", "2e", 0.6825, 0.25, 0.2268], ["Cr", "2e", 0.8678, 0.25, 0.9927], ["P", "2e", 0.1027, 0.25, 0.8436], ["P", "2e", 0.5682, 0.25, 0.8332], ["P", "2e", 0.7492, 0.25, 0.4874]], "relaxed_in": "r²SCAN", "starting_structure": "a calculated one from the Materials Project", "slab": {"atoms": 36, "thickness_A": 12.5, "surface_cell": {"a": 3.74, "b": 11.03, "gamma": 90.0}}}, "values": {"surface_energy_J_per_m2": 1.77, "work_function_eV": 3.18, "tensile_surface_stress_averaged_over_directions_N_per_m": -0.2, "outer_atoms_move_out_from_slab_middle_A": {"U": -0.21}, "moment_within_spheres_of_topmost_atoms_μB": {"U": 2.41, "Cr": 3.28}, "their_moment_within_spheres_in_the_crystal_μB": {"U": 1.93, "Cr": 2.44}}, "ground_state": {"method": "r²SCAN", "program": "dft", "energy_above_hull_meV_per_atom": 1, "magnetic_order": "antiferromagnetic"}, "notes_on_the_results": {"notes": ["Those differ slightly, which adds to the error of any difference between the runs, and can by itself fail a check.", "The slab was started in the crystal's magnetic order, and no other was tried, but the spins of some Cr atoms near a face turned over.", "The remaining notes are on the crystal's structure and ground state.", "The ground state's moments on uranium are the spins alone, without the orbital moments that spin–orbit coupling brings. The real moments on uranium, and their order, may be quite different, and in many such metals they vanish."]}, "run_times": {"this_property": ["The learned potential PET-OMat, first guess at the structure, which DFT may not use (18 atoms): 9 s on 4 vCPUs (AMD EPYC).", "The learned potential PET-OMat, screening and relaxations of candidate slabs, 3 runs (at most 96 atoms): from 97 s (1 face) to 5.3 min (14 faces) on 16 vCPUs, summing to 8.8 min.", "r²SCAN relaxation in a fixed cell (36 atoms, 50 k-points, spin-polarised, cell with vacuum, 7 steps): 26 min on 16 vCPUs (AMD EPYC).", "r²SCAN single point (36 atoms, 120 k-points, spin-polarised, cell with vacuum): 57 min on 16 vCPUs (Intel Xeon).", "r²SCAN single point (36 atoms, 75 k-points, spin-polarised, cell with vacuum): 51 min on 32 vCPUs (Intel Xeon).", "r²SCAN single point, 4 runs (spin-polarised): from 2.3 min (18 atoms, 900 k-points) to 8.3 min (36 atoms, 90 k-points, cell with vacuum) on 16 vCPUs, summing to 21 min.", "r²SCAN relaxation in a fixed cell, 2 runs (36 atoms, 40 k-points, spin-polarised, cell with vacuum): 4.2 min (9 steps) and 8.3 min (10 steps) on 16 vCPUs (AMD EPYC).", "Together these used 60 vCPU-hours.", "These runs were for 3 cuts of its faces together."]}}